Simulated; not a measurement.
{"property": "adsorption energy", "adsorbate": "N", "adsorbate_name": "nitrogen atom", "adsorbate_formula": "N", "surface": "bare anatase TiO₂(001)", "series": ["Adsorption of single atoms on bare anatase TiO₂(001), changing the element", "Adsorption of NHx on bare anatase TiO₂(001), changing the number of H", "Adsorption of N on bare TiO₂ and SrTiO₃, changing the form and face", "Adsorption of N on anatase TiO₂(001), changing how the surface is ended"], "definition": "The energy of the slab with one adsorbate, less those of the relaxed clean slab and the free adsorbate, so that a negative one means binding. It has no zero-point, thermal or spin–orbit term.", "method": "Plane-wave PAW DFT, with a dipole correction and Gaussian smearing of 0.01 eV, extrapolated to none. r²SCAN+rVV10 relaxed the slabs at a cutoff of 570 eV with a shifted 2×2 mesh. rev-vdW-DF2, RPBE-D3, HSE06-D3 and ωB97M-V are self-consistent single points on those structures, at 510 eV (570 for ωB97M-V). D3 is the dftd3 library's, with zero damping for RPBE and Becke–Johnson damping for HSE06. The free adsorbate is in a box, at Γ. The DFT code's cutoffs are the middle of a smooth edge, and its single points have its search for lower electronic states. Its runs with the adsorbate are spin-polarised, with the total moment held.", "slab": "The slab was cut from the bulk crystal, with 4 trilayers, of which the lowest 2 are held. Its back is bare and relaxed. Its cell has 72 O and 36 Ti, and one adsorbate on one side, which is 0.78 per nm².", "search": "The learned potential PET-MAD with D3 proposed poses from 64 starts and 8 further moves. DFT took a few steps in 8 trials, starting with 1 or 3 unpaired electrons, and went on to relax 3. The search didn't look for reactions with the surface or for sites beneath it, which may lie lower. Starts were put in contact, so a barrier may lie between the gas and a structure here.", "known_errors": "Against 25 measured energies of small molecules on bare MgO, TiO₂ and ZnO, r²SCAN+rVV10 passed our check. It missed them by 0.12 eV on average (20% of their mean), always binding too strongly, and changes between like cases by 0.08 eV (23%). The other methods' errors in the energies were 9% in rev-vdW-DF2, 17% in RPBE-D3, 24% in HSE06-D3 and 19% in ωB97M-V. None of those adsorbates was a radical or a reactive fragment, so this case counts as unchecked. In 76 adsorptions of molecules on silicon and, less often, its oxide and nitride, mostly weak ones, the mean differences from our values corrected to CCSD(T) were 8% (0.05 eV) for r²SCAN+rVV10, 10% for rev-vdW-DF2, 12% for ωB97M-V, 15% for RPBE-D3 and 17% for HSE06-D3. In 70 random cases, two searches that were at least as thorough as this one differed by over 0.05 eV in five (by up to 1.2 eV, or about 50%), and in a sixth only one of them found a minimum with the molecule whole. So a lower structure is missed in a few per cent or more. In 25 cases, 1.3 to 2 times the area moved the energy by 0.02 eV on average (1%), and 0.19 at most. In 27 cases on nine crystalline faces, a slab half as thick again moved it by 0.01 eV on average (1%) and 0.08 at most, but on rutile TiO₂(110) the thickness moved it by up to 0.3 eV (12%).", "notes": ["This slab is the plain cut, which leaves out any reconstruction of the real clean face. An adsorbate can open its strained Ti–O–Ti bridges.", "The energies here count from a higher, metastable form."], "adsorption_energy_eV": {"r²SCAN+rVV10": -2.86, "rev-vdW-DF2": -3.21, "RPBE-D3": -2.95, "HSE06-D3": -2.92, "ωB97M-V": -2.52}, "the_same_from_half_of_N2_eV": {"r²SCAN+rVV10": 1.93, "rev-vdW-DF2": 1.95, "RPBE-D3": 2.11, "HSE06-D3": 1.99, "ωB97M-V": 2.49}, "in_r²SCAN+rVV10": {"geometry": {"about": "A bond here is a distance within 0.4 Å of the sum of two covalent radii, or 0.3 Å with H.", "binding": "It is bonded to 1 O and 1 Ti of the surface. Within the slab 1 Ti–O bond opened.", "bonds_to_the_surface": {"adsorbate N to surface Ti (which had bonds to 5 O)": {"ang": [1.87], "bond_index_ICOBI": [1.17]}, "adsorbate N to surface O (which had bonds to 2 Ti)": {"ang": [1.26], "bond_index_ICOBI": [1.46]}}, "height_of_its_lowest_N_over_the_outermost_O_ang": 0.14, "largest_move_in_the_slab_but_for_H_ang": {"O": 1.19}, "shortest_distance_to_its_periodic_images_ang": 11.33}, "parts_of_the_energy_eV": {"straining_the_slab": 2.84, "joining_the_two_in_those_shapes": -5.7}, "rVV10's_term_within_the_whole_eV": -0.08, "bader_charges_e": {"net_on_the_adsorbate's_atoms": -0.32, "at_its_closest_bonds_before_and_after": {"surface Ti (which had bonds to 5 O)": [2.29, 2.21], "surface O (which had bonds to 2 Ti)": [-1.1, -0.62]}}, "shift_of_the_vacuum_level_on_adsorption_eV": 0.17, "moments_muB": {"free_adsorbate": 3.0, "clean_slab": 0.0, "slab_with_the_adsorbate": 1.0, "of_which_on_the_adsorbate_by_hirshfeld": 0.49, "largest_on_an_atom_of_the_slab": {"O": 0.25}}, "vibrations": {"about": "Harmonic and unscaled. The slab is fixed but for atoms bonded to the adsorbate (unless 6.5 or more times as heavy as their partner), so some modes are partly the slab's. The zero-point change is with all of it fixed. The adsorbed list has only modes with over 12% of their kinetic energy on the adsorbate. Modes against the surface are rough, and those under 100 cm⁻¹ aren't listed.", "adsorbed_per_cm": [1398], "change_of_zero_point_energy_on_adsorption_eV": 0.1}, "other_relaxed_structures": [{"binding": "It is bonded to 1 O and 2 Ti of the surface. Within the slab 1 Ti–O bond opened.", "closest_bonds": ["adsorbate N to surface Ti (which had bonds to 5 O), 2.12 Å", "adsorbate N to surface Ti (which had bonds to 5 O), 2.17 Å"], "energy_from_the_same_zero_eV": -2.8}], "structure": {"about": "In Å, from the slab's nearest atom, with z along the outward normal.", "cell_ang": [[11.325, 0.0, 0.0], [0.0, 11.325, 0.0], [0.0, 0.0, 25.0]], "adsorbate": ["N 0.00 1.11 -0.60"], "nearest_atoms_of_the_slab": ["O 0.00 0.00 0.00", "Ti 0.00 2.82 -1.34", "Ti 0.00 -1.50 -1.35", "O 1.89 2.75 -1.76", "O -1.89 2.75 -1.76", "O 0.00 2.57 -3.33", "O -1.85 -1.13 -1.74", "O 1.85 -1.13 -1.74", "O 0.00 4.65 -0.75", "O 0.00 -1.42 -3.32", "O 3.74 0.81 -0.87", "O -3.75 0.81 -0.87"]}}, "orbital_levels_from_the_vacuum_eV": {"about": "A thin slab's edges differ from a thick crystal's, and may be those of either face. An empty level within 1.2 eV of the vacuum is left out.", "r²SCAN+rVV10": {"clean_slab_over_the_whole_zone": {"highest_filled": -6.82, "lowest_empty": -4.43}, "free_adsorbate": {"highest_filled": -8.85, "lowest_empty": -3.11}, "clean_slab_on_the_mesh": {"highest_filled": -6.86, "lowest_empty": -4.22}, "with_the_adsorbate_on_the_mesh": {"highest_filled": -5.42, "lowest_empty": -4.46, "shares_of_those_on_the_adsorbate": [0.43, 0.23]}}, "HSE06": {"clean_slab_over_the_whole_zone": {"highest_filled": -7.5, "lowest_empty": -3.97}, "free_adsorbate": {"highest_filled": -9.79, "lowest_empty": -2.74}, "clean_slab_on_the_mesh": {"highest_filled": -7.55, "lowest_empty": -3.75}, "with_the_adsorbate_on_the_mesh": {"highest_filled": -5.92, "lowest_empty": -3.99, "shares_of_those_on_the_adsorbate": [0.44, 0.04]}}}, "runs_below": "They are those on the slab with its adsorbate, and any that ran out of memory. The references' had like inputs, and are left out with their warnings. The first steps were stopped after six on purpose, which the DFT code can call a failure.", "run_times": ["search for poses with the learned potential PET-MAD-S 1.6.0 and D3 (109 atoms): 499 s on 16 vCPUs (AMD EPYC).", "r²SCAN+rVV10 first steps from several poses in the DFT code, 2 runs (109 atoms): 1,995 to 2,566 s each on 8 vCPUs (AMD EPYC, Intel Xeon).", "r²SCAN+rVV10 relaxation, 3 runs (109 atoms): 304 to 673 s each on 8 vCPUs (AMD EPYC, Intel Xeon).", "run in the DFT code that needed more memory: 399 s on 8 vCPUs (Intel Xeon).", "r²SCAN+rVV10 forces at displaced structures, for vibrations, in the DFT code (109 atoms): 3,439 s on 16 vCPUs (Intel Xeon).", "r²SCAN+rVV10 single point, 2 runs (109 atoms): 289 to 714 s each on 16 vCPUs (Intel Xeon).", "rev-vdW-DF2 and RPBE single points (109 atoms): 252 s on 16 vCPUs (AMD EPYC).", "run in the DFT code that needed more memory, 2 runs: 1,639 to 2,054 s each on 16 vCPUs (AMD EPYC).", "HSE06 single point (109 atoms): 1,051 s on 32 vCPUs (AMD EPYC).", "run in the DFT code that needed more memory: 5,645 s on 32 vCPUs (AMD EPYC).", "ωB97M-V single point (109 atoms): 4,720 s on 60 vCPUs (AMD EPYC)."]}